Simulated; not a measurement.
{"formula": "GeSe2", "space_group": "Ibam", "property": "Bader charges", "method": {"name": "r²SCAN+rVV10, with Bader's analysis of the density", "program": "our DFT code", "known_error": "In our tests on over 100 crystals, our DFT code's and VASP's mean charges of an element differed by 0.01 e in the median, and by about 0.3 e at most, in perchlorates, where our DFT code's match a calculation with all the electrons."}, "notes": ["A Bader charge is not an oxidation state: in a salt it's usually smaller, and in an alloy it also counts how the atoms share the space.", "Our own script averages the atoms' charges, and gives any maximum of the density on a bond between two like atoms of a non-metal or metalloid to those atoms.", "The remaining notes are on the crystal's structure and ground state.", "The gap in r²SCAN+rVV10 is typically 20 to 30% too narrow, by our tests."], "caution": "The crystal's structure or ground state is in some doubt; see the notes after the results.", "structure": {"cell": {"a": 6.254, "b": 9.082, "c": 6.135}, "sites": [["Ge", "4a", 0, 0, 0.25], ["Se", "8j", 0.2165, 0.1319, 0]], "relaxed_in": "r²SCAN+rVV10", "starting_structure": "a calculated one from the Alexandria database"}, "values": {"mean_charges_e": {"Ge": 1.05, "Se": -0.52}, "mean_basin_volumes_Å3": {"Ge": 15.3, "Se": 35.9}}, "ground_state": {"method": "r²SCAN+rVV10", "program": "our DFT code", "energy_above_hull_meV_per_atom": 40, "magnetic_order": "none"}, "notes_on_the_results": {"notes": ["The remaining notes are on the crystal's structure and ground state.", "The crystal lies 40 meV per atom above another structure of this formula, one from the Materials Project in space group I-42d, whose strongest bonds, judged by their lengths, form a three-dimensional network."]}, "run_times": {"this_property": ["Our DFT code, r²SCAN+rVV10 single point with Bader charges (6 atoms, 6×6×6 k-mesh): 11 s on 4 vCPUs (AMD EPYC)."]}}